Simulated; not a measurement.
{"formula": "Cu2ZnGeSe4", "space_group": "I-4", "property": "the gap in a hybrid made for molecules, with unscreened exchange at long range", "method": {"name": "a long-range corrected hybrid, starting from the crystal as relaxed in r²SCAN", "program": "dft", "settings": {"hybrid": "CAM-B3LYP"}, "run_in": "CAM-B3LYP", "as_run": ["The DFT code calculated the crystal as relaxed in r²SCAN, with no atom moved, in CAM-B3LYP, which has 19% exact exchange at short range and 65% at long range, with parameters fitted to molecules."], "in_general": "CAM-B3LYP (Yanai et al., 2004) and LC-ωPBE (Vydrov and Scuseria, 2006) lack a crystal's screening. Spin–orbit coupling and zero-point motion are left out. Allowing for those, in our tests CAM-B3LYP's gaps were 1 to 3 eV too wide in semiconductors and main-group oxides, and LC-ωPBE's 4 to 5, reaching 5 and 7 with partly filled d shells. CAM-B3LYP was within about 1 eV in alkali halides and alkaline-earth fluorides. The DFT code gives the levels and the moments. Our own scripts find the band edges, taking levels between the k-mesh's points from a like hybrid of shorter range."}, "notes": ["The DFT code calculated the crystal as relaxed in r²SCAN, with no atom moved, in CAM-B3LYP, which has 19% exact exchange at short range and 65% at long range, with parameters fitted to molecules."], "structure": {"cell": {"a": 5.599, "c": 11.109}, "sites": [["Cu", "2a", 0, 0, 0], ["Cu", "2c", 0, 0.5, 0.25], ["Zn", "2b", 0, 0, 0.5], ["Ge", "2d", 0, 0.5, 0.75], ["Se", "8g", 0.2462, 0.2452, 0.1256]], "relaxed_in": "r²SCAN", "starting_structure": "a calculated one from the Open Quantum Materials Database"}, "values": {"band_gap_by_CAM-B3LYP_in_eV": 3.49}, "notes_on_the_results": {"notes": ["Band gap (CAM-B3LYP): 3.49 eV, direct, at Γ. r²SCAN's own gap is 0.31 eV, and direct."]}, "run_times": {"this_calculation": ["CAM-B3LYP single point (8 atoms, 5×5×5 k-mesh): 1.7 min on 16 vCPUs (AMD EPYC).", "The DFT code, double-range-separated hybrid single point with band energies (8 atoms, 5×5×5 k-mesh, bands at 1 k-point): 86 s on 16 vCPUs (AMD EPYC).", "Together these used 50 vCPU-minutes."]}}